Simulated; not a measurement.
{"fragment": "Al(CH3CH(CH2)CH3)Br2", "formula": "AlC4H9Br2", "abbreviations": {"CH3CH(CH2)CH3": "isobutyl, C4H9"}, "face": "Al₃Ti(110)", "about": "Part of a network of reactions for the thermal atomic layer deposition of Al3Ti on itself. The slab was cut from the crystal at rev-vdW-DF2's lattice (a = 3.833, c = 8.610 Å), and is 8.1 Å thick, with its lowest 57% of atoms held and Al outermost. In rev-vdW-DF2 it had the lowest surface energy of 23 endings of 9 low-index faces that aren't polar, each in its smallest cell, at chemical potentials midway between those of the film's equilibria with its two neighbouring solids. In rev-vdW-DF2's tests of this slab with Cl, CO and an adatom, a finer k-mesh than the energies' moved an energy of adsorption by up to 0.03 eV (1.9%), a wider cell (where the site was the same) by 0.007 eV (0.5%), and more held layers by 0.07 eV (4.5%), where the percentages are of those energies' mean size.", "method": "Plane-wave PAW DFT. rev-vdW-DF2 made the structures and vibrations, from starts that learned potentials proposed, and r²SCAN+rVV10, optB88-vdW and RPBE are single points on those structures. optB88-vdW is close kin to rev-vdW-DF2, so their agreement shows little, and RPBE has no dispersion, so it binds large fragments too weakly. A star marks what is adsorbed. Each fragment is alone in its cell on a clean face, where a film that grows is crowded and rough. Energies are electronic, with no zero-point energy unless they say so. The slab is Al66Ti18, with its lowest 48 atoms held, in a cell of 1.40 nm² by 27.5 Å, with a dipole correction. Its k-mesh is 2×2 shifted for structures and 3×3 shifted for energies, which are extrapolated from a Gaussian smearing of 0.2 eV. Each energy had a search for lower electronic states. rev-vdW-DF2's also tested for a magnet, and the other methods have spin only where it found one. Free molecules and solids were relaxed in rev-vdW-DF2 too, in cells and meshes of their own, and each method has one cutoff for them and the slab. Atoms count as bonded within 1.22 times the sum of their covalent radii plus 0.1 Å, and hollows of different stacking aren't told apart. Wavenumbers are with the slab held still, so by the reduced mass the stretch of a bond to one of its atoms is too low, by up to about half where that atom is much the lighter.", "search": "The learned potential PET-MAD relaxed 112 starts, which were made by docking it at random sites. It then tried 96 changes to the lowest. Another learned potential relaxed 144 more starts. DFT relaxed 4 of the proposed structures.", "known_errors": ["Against 9 binding energies of H, O and small molecules on Ru, Rh and Ir, derived from measurements, the mean absolute error was 0.33 eV (29% of the mean size) in rev-vdW-DF2, 0.49 (43%) in r²SCAN+rVV10, 0.33 (29%) in optB88-vdW and 0.29 (25%) in RPBE. In rev-vdW-DF2, all of them were too strong. RPBE's error is mostly that of NH₃ and two alkanes, which it binds too weakly or not at all. In rev-vdW-DF2, 7 differences between them of over 0.2 eV (0.61 on average) were 25% off, and 100% had the right sign. So rev-vdW-DF2 missed our pass mark (0.2 eV and 25%, with differences under 50% off and 85% right in sign). Trends between faces are barely tested. No measured case had a halogen, a precursor or a large ligand, or was on Mo or a compound.", "In all 26 whole reactions that were checked against tabulated enthalpies (of metal halides, carbonyls and RuO₄), all four methods put the way from the gaseous precursor to the film too far uphill, by a mean 1.6 to 1.9 eV a molecule (47% to 57% of the mean size). Their spread doesn't show this error, and how it's shared among the steps is unknown.", "A random 75 early fragments were searched again, about three times as hard and from another seed. In rev-vdW-DF2 that found a state over 0.1 eV lower (3% of a mean formation energy) in 6 of them, by at most 0.8 eV. The larger ones among them had had about 50 to 65 starts on PET-MAD, where later ones have 112."], "first_starts_that_became_something_else_on_PET-MAD": {"Al(CH3CH(CH2)CH3)Br* + Br*": 10, "AlBr2* + CH3CH(CH2)CH3*": 1}, "adsorption_energy_eV": {"reaction": "Al(CH3CH(CH2)CH3)Br2(g) → Al(CH3CH(CH2)CH3)Br2*", "rev-vdW-DF2": -2.01, "r²SCAN+rVV10": -2.07, "optB88-vdW": -2.03, "RPBE": -0.8, "range": "1.27 eV, 74% of their mean size (0.06 eV without RPBE)", "signs": "agree"}, "formation_energy_eV": {"reaction": "Al(solid) + 2 HBr(g) + 4 CH4(g) → Al(CH3CH(CH2)CH3)Br2* + 4.5 H2(g)", "rev-vdW-DF2": -1.61, "r²SCAN+rVV10": -1.44, "optB88-vdW": -1.88, "RPBE": 0.25, "range": "2.13 eV, 164% of their mean size (0.44 eV without RPBE)", "signs": "differ, but only by RPBE's"}, "desorption": {"about": "Whole, by detailed balance with an ideal gas, assuming that every collision sticks with no barrier, on 15 sites a nm². It may react sooner. The adsorbate's atoms vibrate harmonically on a rigid slab, with imaginary modes and those under 50 cm⁻¹ raised to that, which understates the entropy of what is loosely bound.", "°C": [200, 300, 400], "rev-vdW-DF2_zero_point_change_on_adsorbing_eV": -0.02, "free_energy_of_adsorption_at_10_Pa_eV": {"rev-vdW-DF2": [-0.6, -0.32, -0.04], "r²SCAN+rVV10": [-0.67, -0.38, -0.1], "optB88-vdW": [-0.62, -0.34, -0.06], "RPBE": [0.61, 0.89, 1.17]}, "log10_rate_constant_per_s": {"rev-vdW-DF2": [-2.7, 0.9, 3.4], "r²SCAN+rVV10": [-3.4, 0.3, 2.9], "optB88-vdW": [-2.9, 0.7, 3.2], "RPBE": [10.2, 11.5, 12.4], "range": [13.6, 11.2, 9.5], "range_without_RPBE": [0.7, 0.6, 0.5]}}, "in_rev-vdW-DF2": {"bonded": "Al to 4 Al and 1 Ti; Br to 1 Al (×2)", "bonds_to_the_slab_Å": {"Al1–Ti(s)": [2.8], "Al1–Al(s)": [2.98, 3.0, 3.0, 3.02], "Br2–Al(s)": [2.49], "Br3–Al(s)": [2.51]}, "own_bonds_Å": {"Al1–Br2": 2.66, "Al1–Br3": 2.61, "Al1–C4": 2.0, "C4–C7": 1.53, "C7–C9": 1.53, "C7–C13": 1.53}, "bader_charge_e": -1.09, "bader_charges_e": {"Al1": 1.26, "Br2": -0.8, "Br3": -0.81, "C4": -0.65, "C7": 0.07, "C9": 0.02, "C13": 0.01}, "work_function_eV": {"clean": 4.3, "with_it": 4.57}, "d_band_centre_of_the_bonded_atoms_when_clean_eV": 1.23, "largest_move_of_a_slab_atom_Å": 0.12, "wavenumbers_cm-1": "25 36 38 62 74 77 81 111 119 127 142 166 216 228 241 270 333 376 417 599 629 805 890 931 937 996 1049 1140 1154 1177 1285 1300 1346 1363 1378 1419 1434 1442 1447 2797 2872 2912 2920 2921 2972 2983 2985 2988", "poses_and_their_eV_above_it_on_the_structures_mesh": [["Al to 4 Al and 1 Ti; Br to 1 Al (×2)", 0.0], ["Al to 4 Al and 1 Ti; Br to 1 Al (×2)", 0.05]], "structure_Å": "Al1 0.00 0.00 1.57; Br2 1.61 1.85 2.59; Br3 1.42 -1.93 2.61; C4 -1.38 0.32 2.98; H5 -1.61 1.40 2.90; H6 -0.86 0.21 3.96; C7 -2.68 -0.48 2.99; H8 -3.07 -0.53 1.95; C9 -3.77 0.21 3.82; H10 -4.72 -0.35 3.80; H11 -3.45 0.31 4.88; H12 -3.97 1.23 3.44; C13 -2.46 -1.91 3.49; H14 -3.40 -2.50 3.45; H15 -2.11 -1.90 4.53; H16 -1.71 -2.45 2.89; Ti(s) 0.10 -0.02 -1.23; Al(s) 1.51 2.15 0.12; Al(s) -1.27 -2.17 -0.07; Al(s) -1.27 2.15 -0.07; Al(s) 1.51 -2.18 0.12"}, "run_times": ["a search for a fragment's poses with the learned potential PET-MAD (100 atoms): 934 s on 16 vCPUs (AMD EPYC).", "relaxations with a learned potential, and not DFT (100 atoms): 37 s on one shared H100.", "rev-vdW-DF2 relaxation of a slab, 5 runs (84 to 100 atoms): 22 to 305 s each on 16 vCPUs (AMD EPYC, Intel Xeon).", "rev-vdW-DF2 single point on a slab, with a search for lower electronic states, 3 runs (84 to 100 atoms): 15 to 220 s each on 16 vCPUs (AMD EPYC).", "r²SCAN+rVV10 single point on a slab, with a search for lower electronic states, 2 runs (84 to 100 atoms): 85 to 141 s each on 16 vCPUs (AMD EPYC).", "optB88-vdW single point on a slab, with a search for lower electronic states, 2 runs (84 to 100 atoms): 29 to 81 s each on 16 vCPUs (AMD EPYC).", "RPBE single point on a slab, with a search for lower electronic states, 2 runs (84 to 100 atoms): 21 to 53 s each on 16 vCPUs (AMD EPYC).", "rev-vdW-DF2 force constants of an adsorbate by finite differences in the DFT code, 3 runs (100 atoms): 444 to 1,471 s each on 16 vCPUs (AMD EPYC, Intel Xeon)."]}